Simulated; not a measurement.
{"formula": "C17H16N4O2", "space_group": "P-1", "property": "orbital make-up of the electronic states", "method": {"name": "r²SCAN+rVV10, with Löwdin's projections of the states", "program": "our DFT code", "known_error": "In our tests on 61 crystals, our DFT code and VASP agreed within 0.05 eV on a centre and 1 point on a share nine times in ten, but another choice of orbitals often changes a share by 10 to 60% of itself, and typically moves a centre by 0.1 eV, or by 0.3 for an early metal's d and 0.7 for a metal's p."}, "notes": ["Our DFT code projects the states on free atoms' orbitals, made orthogonal by Löwdin's method, and our own script averages over energy, so counts and shares are approximate.", "A shell's centre is the mean energy of the middle 80% of its filled states, over all its element's atoms, and its marks are the means around their 10% and 90% points. Its count includes its share of the bonds, so a formally empty shell has one too.", "What a shell has below the lowest energy that is counted, as in the 2s bands of N, O and F, is left out, so its count can be short.", "Energies are from the valence-band top, and states are counted down to −12 eV. A shell may have gaps between its marks, so its centre is a mean and needn't be a level. Weight in a distant band can pull a mark far out, and the centre too.", "The shares of the highest filled and the lowest empty state are means over any states that are degenerate with them. Those within 0.3 eV can differ, since a flatter band nearby can outweigh that state.", "The rest of the states lies in shells that aren't named, such as most elements' outer s, or in no orbital, as between the atoms.", "The remaining notes are on the crystal's structure and ground state.", "In a crystal of molecules, the gap in r²SCAN+rVV10 was typically 35 to 45% narrower than by G₀W₀ in our tests."], "caution": "The crystal's structure or ground state is in some doubt; see the notes after the results.", "structure": {"cell": {"a": 4.749, "b": 12.951, "c": 13.659, "alpha": 120.85, "beta": 90.42, "gamma": 91.98}, "sites": [["C", "2i", 0.0508, 0.1283, 0.3584], ["C", "2i", 0.0479, 0.3187, 0.5338], ["C", "2i", 0.0629, 0.6287, 0.8558], ["C", "2i", 0.113, 0.8281, 0.9739], ["C", "2i", 0.152, 0.2041, 0.4694], ["C", "2i", 0.1556, 0.6435, 0.5131], ["C", "2i", 0.1535, 0.8342, 0.6887], ["C", "2i", 0.2189, 0.2514, 0.1666], ["C", "2i", 0.2296, 0.2933, 0.8546], ["C", "2i", 0.2577, 0.1695, 0.7959], ["C", "2i", 0.2572, 0.7195, 0.625], ["C", "2i", 0.3471, 0.4976, 0.8841], ["C", "2i", 0.3866, 0.3651, 0.8245], ["C", "2i", 0.3953, 0.8119, 0.3227], ["C", "2i", 0.4245, 0.688, 0.264], ["C", "2i", 0.4435, 0.1166, 0.7066], ["C", "2i", 0.4744, 0.6737, 0.6718], ["H", "2i", 0.1319, 0.0393, 0.3073], ["H", "2i", 0.124, 0.3785, 0.6209], ["H", "2i", 0.0806, 0.3335, 0.9227], ["H", "2i", 0.1303, 0.1145, 0.819], ["H", "2i", 0.2128, 1.0072, 0.0726], ["H", "2i", 0.2365, 0.5543, 0.4616], ["H", "2i", 0.23, 0.8937, 0.7758], ["H", "2i", 0.312, 0.1752, 0.506], ["H", "2i", 0.2467, 0.8521, 0.3911], ["H", "2i", 0.2785, 0.534, 0.9715], ["H", "2i", 0.3001, 0.6319, 0.2866], ["H", "2i", 0.426, 0.9091, 0.0914], ["H", "2i", 0.3463, 0.3589, 0.3845], ["H", "2i", 0.3872, 0.5992, 0.6801], ["H", "2i", 0.4599, 0.0196, 0.6595], ["H", "2i", 0.5375, 0.5478, 0.8855], ["O", "2i", 0.1273, 0.5158, 0.8203], ["O", "2i", 0.4263, 0.2295, 0.2186], ["N", "2i", 0.1055, 0.1525, 0.0769], ["N", "2i", 0.1454, 0.3639, 0.2069], ["N", "2i", 0.2017, 0.718, 0.9444], ["N", "2i", 0.2484, 0.9239, 0.0605]], "relaxed_in": "r²SCAN+rVV10", "starting_structure": "a measured one from the Crystallography Open Database"}, "values": {"filled_shells": {"C 2p": {"electrons_per_atom": 2.7, "centre_eV": -4.57, "lower_mark_eV": -9.0, "upper_mark_eV": -0.7}, "H 1s": {"electrons_per_atom": 0.7, "centre_eV": -5.47, "lower_mark_eV": -9.5, "upper_mark_eV": -2.4}, "O 2p": {"electrons_per_atom": 4.1, "centre_eV": -4.49, "lower_mark_eV": -8.3, "upper_mark_eV": -1.4}, "N 2p": {"electrons_per_atom": 3.8, "centre_eV": -3.92, "lower_mark_eV": -9.7, "upper_mark_eV": -0.7}}, "shares_within_0.3_eV_of_the_valence_band_top_percent": {"C 2p": 88, "N 2p": 5, "H 1s": 4, "O 2p": 2, "the rest": 1}, "shares_within_0.3_eV_of_the_conduction_band_bottom_percent": {"C 2p": 80, "N 2p": 7, "H 1s": 2, "O 2p": 2, "the rest": 8}, "shares_of_the_highest_filled_state_percent": {"C 2p": 89, "H 1s": 5, "N 2p": 4, "O 2p": 2, "the rest": 1}, "shares_of_the_lowest_empty_state_percent": {"C 2p": 83, "N 2p": 5, "H 1s": 2, "O 2p": 1, "the rest": 9}}, "ground_state": {"method": "r²SCAN+rVV10", "program": "our DFT code", "energy_above_hull_meV_per_atom": 191, "magnetic_order": "none"}, "notes_on_the_results": {"notes": ["The remaining notes are on the crystal's structure and ground state.", "Its volume ends 11% smaller and its cell's a ends 9% shorter than in the measured structure from which it began. The calculation leaves out thermal and zero-point expansion."]}, "run_times": {"this_property": ["Our DFT code, r²SCAN+rVV10 single point with density of states (78 atoms, 54 k-points, 300-point k-mesh for the density of states): 4.2 min on 16 vCPUs (AMD EPYC)."]}}